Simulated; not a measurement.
{"formula": "V6O11", "space_group": "P-1", "property": "a calculation that gave no result", "of": {"calculation": "a swap", "settings": {"elements": "electronegative"}}, "method": {"name": "a swap, for the crystal as relaxed in r²SCAN+U (U = 1 eV on V)", "program": "dft"}, "notes": ["Those differ slightly, which adds to the error of any difference between the runs, and can by itself fail a check.", "The remaining notes are on the crystal's structure and ground state.", "In our tests on oxides, the gap in r²SCAN with a U missed measured ones by 0.5 eV on average, and was about as often too wide as too narrow.", "r²SCAN+U can choose the wrong magnetic order, or give one to a crystal that really has none."], "caution": "The crystal's structure or ground state is in some doubt; see the notes after the results.", "structure": {"cell": {"a": 5.477, "b": 6.959, "c": 9.631, "alpha": 89.21, "beta": 80.3, "gamma": 72.09}, "sites": [["V", "2i", 0.1772, 0.2991, 0.0697], ["V", "2i", 0.192, 0.7963, 0.0646], ["V", "2i", 0.241, 0.3538, 0.4125], ["V", "2i", 0.2378, 0.8563, 0.4219], ["V", "2i", 0.2902, 0.9394, 0.7634], ["V", "2i", 0.2996, 0.4245, 0.7482], ["O", "2i", 0.009, 0.5945, 0.1093], ["O", "2i", 0.0617, 0.9168, 0.2453], ["O", "2i", 0.0944, 0.1407, 0.471], ["O", "2i", 0.1246, 0.482, 0.6095], ["O", "2i", 0.184, 0.6994, 0.8568], ["O", "2i", 0.205, 0.0471, 0.9715], ["O", "2i", 0.3369, 0.2385, 0.2101], ["O", "2i", 0.366, 0.5771, 0.3457], ["O", "2i", 0.4053, 0.8041, 0.5721], ["O", "2i", 0.4426, 0.1433, 0.705], ["O", "2i", 0.4812, 0.3209, 0.9349]], "relaxed_in": "r²SCAN+U (U = 1 eV on V)", "starting_structure": "a calculated one from the Materials Project"}, "ground_state": {"method": "r²SCAN+U", "program": "dft", "energy_above_hull_meV_per_atom": 0, "magnetic_order": "ferromagnetic"}, "notes_on_the_results": {"notes": ["It was stopped before it finished.", "The remaining notes are on the crystal's structure and ground state.", "Learned potentials relaxed some other structures of this formula and put them higher, and DFT didn't calculate them, so one may still be lower."]}, "run_times": {"this_calculation": ["The learned potential PET-OMat, relaxations of a supercell with an antisite pair (102 atoms, 95 defect positions): 13 min on 16 vCPUs (AMD EPYC).", "r²SCAN+U relaxation in a fixed cell, 18 runs (102 atoms, 12 k-points, spin-polarised): from 6.8 min (8 steps) to 45 min (52 steps) on 16 vCPUs (AMD EPYC), summing to 5.9 h.", "r²SCAN+U relaxation in a fixed cell, with its SCF unconverged, 20 runs (102 atoms, 12 k-points, spin-polarised): from 18 min to 3.1 h (21 steps) on 16 vCPUs, summing to 19 h.", "r²SCAN+U relaxation in a fixed cell, 7 runs (102 atoms, 12 k-points, spin-polarised): from 2.2 h (39 steps) to 3.4 h (29 steps) on 16 vCPUs (AMD EPYC), summing to 22 h.", "r²SCAN+U relaxation in a fixed cell, unconverged, 12 runs (102 atoms, 12 k-points, spin-polarised): from 41 min (60 steps) to 59 min (61 steps) on 16 vCPUs, summing to 10 h.", "r²SCAN+U single point, 36 runs (spin-polarised): from 24 s (34 atoms, 36 k-points) to 18 min (102 atoms, 12 k-points) on 16 vCPUs, summing to 3.0 h.", "r²SCAN+U relaxation in a fixed cell, unfinished, 3 runs (102 atoms, 12 k-points, spin-polarised): 5.0 h each on 16 vCPUs (AMD EPYC), summing to 15 h.", "r²SCAN+U relaxation in a fixed cell, unconverged (102 atoms, 12 k-points, spin-polarised, 61 steps): 48 min on 16 vCPUs (AMD EPYC).", "r²SCAN+U relaxation in a fixed cell, unfinished, 17 runs (102 atoms, 12 k-points, spin-polarised): 5.0 h each on 32 vCPUs, summing to 85 h.", "r²SCAN+U single point, 2 runs (102 atoms, 12 k-points, spin-polarised): 12 to 22 min each on 16 vCPUs (AMD EPYC).", "r²SCAN+U relaxation in a fixed cell (102 atoms, 12 k-points, spin-polarised, 8 steps): 8.8 min on 16 vCPUs (AMD EPYC).", "r²SCAN+U single point (102 atoms, 12 k-points, spin-polarised): 3.2 min on 16 vCPUs (AMD EPYC).", "Together these used 3940 vCPU-hours."]}}